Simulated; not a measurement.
{"formula": "Bi2OS2", "space_group": "P4/nmm", "property": "one free layer's structure and bands, and the energy to peel it off the crystal", "method": {"name": "r²SCAN+rVV10, with HSE06 for the gap that is marked so", "program": "dft", "known_error": "In our tests its exfoliation energies lay within the wide scatter of measurements for three crystals and 35% under the one measurement for a fourth, the gaps of 11 monolayers were on average a fifth narrower than tunnelling spectra give on a substrate (which itself narrows them), and the ionisation energies of three dichalcogenides were within 0.15 eV of the usual values on a substrate, so that with the narrow gaps their affinities came out 0.4 to 0.6 eV too large, while wide-gap BN's ionisation energy was 1.5 eV too small. Those tests were all without HSE06."}, "notes": ["The layer's other figures leave out spin–orbit coupling.", "The layer was relaxed with about 14 Å of vacuum between its images, keeping its symmetry, and wasn't tested for distortions or unstable vibrations. Its cell is converged to about 0.3% by its stress, with any steps made between relaxations in fixed cells.", "The space group and the ground state are the bulk crystal's, as are the sizes of the errors in the later notes, though their warnings about the method hold for the layer too.", "The remaining notes are on the crystal's structure and ground state.", "The ground state's two gaps alone don't show whether spin–orbit coupling has inverted the bands.", "Without spin–orbit coupling, the gap in r²SCAN+rVV10 of a compound of Pb, Bi or Po can be far wider than the real one, as it is in PbTe and Bi₂Te₃.", "With spin–orbit coupling a gap in r²SCAN+rVV10 is usually too narrow, unless the bands are inverted, so it needn't be nearer the real one than the gap without."], "caution": "Some of these results are doubtful; see the notes after them.", "structure": {"free_layer": {"layer_group_in_its_standard_setting": "p4/nmm", "cell": {"a": 3.937, "b": 3.937, "gamma": 90.0}, "columns": ["element", "x", "y", "height_Å"], "atoms": [["Bi", 0.0, 0.0, -5.087], ["Bi", 0.5, 0.5, -1.254], ["Bi", 0.0, 0.0, 1.254], ["Bi", 0.5, 0.5, 5.087], ["O", 0.0, 0.5, 0.0], ["O", 0.5, 0.0, 0.0], ["S", 0.5, 0.5, -5.449], ["S", 0.0, 0.0, -2.602], ["S", 0.5, 0.5, 2.602], ["S", 0.0, 0.0, 5.449]], "relaxed_in": "r²SCAN+rVV10"}, "bulk_crystal": {"origin_choice": 2, "cell": {"a": 3.948, "c": 13.913}, "sites": [["Bi", "2c", 0.25, 0.25, 0.0898], ["Bi", "2c", 0.25, 0.25, 0.6331], ["O", "2a", 0.75, 0.25, 0], ["S", "2c", 0.25, 0.25, 0.3924], ["S", "2c", 0.25, 0.25, 0.8129]], "relaxed_in": "r²SCAN+rVV10", "starting_structure": "a calculated one from the Materials Project"}}, "values": {"exfoliation_energy_meV_per_Å2": 36.9, "exfoliation_energy_meV_per_atom": 58, "layer_band_gap_eV": 1.14, "layer_gap_is_direct": true, "layer_valence_top_at": "X", "layer_conduction_bottom_at": "X", "layer_band_gap_hse06_eV": 1.31, "layer_band_gap_with_spin_orbit_eV": 0.47, "layer_ionisation_energy_eV": 5.1, "layer_electron_affinity_eV": 3.96, "layer_magnetic_order": "none", "layer_thickness_between_outermost_nuclei_Å": 10.9, "layer_strain_when_freed_percent": -0.3, "layer_spacing_in_the_crystal_Å": 13.91, "shortest_contact_between_layers_Å": 3.35}, "ground_state": {"method": "r²SCAN+rVV10", "program": "dft", "energy_above_hull_meV_per_atom": 0, "magnetic_order": "none"}, "notes_on_the_results": {"notes": ["Where the edges lie is less sure than the gap, since other valleys may come close.", "In HSE06, by the DFT code, at the same positions and without spin–orbit coupling, the layer's gap is 1.31 eV, direct or nearly so. The crystal's gap in HSE06 is 1.28 eV.", "In the DFT code's r²SCAN+rVV10, the layer's gap is 0.47 eV with spin–orbit coupling and 1.14 eV without. The gaps alone don't show whether it has inverted the bands.", "The shortest contact between the crystal's layers is Bi–S, which may be partly a chemical bond, unlike those in the van der Waals crystals of our tests."]}, "run_times": {"this_property": ["r²SCAN+rVV10 single point, 9 runs (10 atoms): from 6 s to 22 s (both of those: 72 k-points) on 4 vCPUs, summing to 2.5 min.", "r²SCAN+rVV10 relaxation in a fixed cell, 3 runs (10 atoms, 36 k-points, cell with vacuum): from 42 s (3 steps) to 98 s (7 steps) on 4 vCPUs (Intel Xeon), summing to 3.1 min.", "r²SCAN+rVV10 single point with band energies, 12 runs (10 atoms, cell with vacuum): from 12 s (36 k-points, bands at 28 k-points) to 27 s (32 k-points, bands at 28 k-points) on 4 vCPUs, summing to 4.0 min.", "HSE06 single point with band energies, 2 runs (10 atoms): 62 s (98 k-points, bands at 2 k-points) and 4.2 min (50 k-points, bands at 3 k-points) on 16 vCPUs (Intel Xeon).", "r²SCAN+rVV10+SOC single point with band energies, 2 runs (10 atoms, 25 k-points, cell with vacuum): 18 s (bands at 9 k-points) and 74 s (with a search for the band edges) on 16 vCPUs (AMD EPYC).", "Together these used 2.4 vCPU-hours."]}}